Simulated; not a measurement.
{"formula": "CaCu3Fe4O12", "space_group": "Im-3", "property": "orbital make-up of the electronic states", "method": {"name": "r²SCAN+U (U = 3 eV on Cu and 2.5 eV on Fe), with Löwdin's projections of the states", "program": "our DFT code", "known_error": "In our tests on eleven compounds of Cr to Ni, VASP's U, which acts on other orbitals than our DFT code's, gave the d states 1 to 9 points more of the valence edge, in one made the lowest empty state another band's, and moved the d states' centre up by up to 0.4 eV and the anion's p down by up to 0.6 in the five where those were compared, while another choice of orbitals often changes a share by 10 to 60% of itself."}, "notes": ["Our DFT code projects the states on free atoms' orbitals, made orthogonal by Löwdin's method, and our own script averages over energy, so counts and shares are approximate.", "A shell's centre is the mean energy of the middle 80% of its filled states, over all its element's atoms, and its marks are the means around their 10% and 90% points. Its count includes its share of the bonds, so a formally empty shell has one too.", "What a shell has below the lowest energy that is counted, as in the 2s bands of N, O and F, is left out, so its count can be short.", "Energies are from the Fermi level, and states are counted down to −12 eV. A shell may have gaps between its marks, so its centre is a mean and needn't be a level. Weight in a distant band can pull a mark far out, and the centre too.", "The U lowers the filled states of the shell that it acts on and raises the empty ones, so these figures depend on its size.", "Densities of states are of both spins, and are converged to about 5%, except beside narrow peaks and in dips. Those at the Fermi level are averaged over about 0.1 eV, so beside a steep edge they take in its tail.", "The rest of the states lies in shells that aren't named, such as most elements' outer s, or in no orbital, as between the atoms. Most metals' empty p shells aren't projected on, so their neighbours' counts and shares take in part of that weight.", "The empty d shell of Ca is projected on for the shares, and not for the counts.", "The d shell of Ca is wide enough to take in part of the neighbours' states, so its weight at the Fermi level can be too high.", "The remaining notes are on the crystal's structure and ground state.", "r²SCAN+U can choose the wrong magnetic order, or give one to a crystal that really has none."], "caution": "The crystal's structure or ground state is in some doubt; see the notes after the results.", "values": {"filled_shells": {"Cu 3d": {"electrons_per_atom": 9.1, "centre_eV": -4.27, "lower_mark_eV": -6.0, "upper_mark_eV": -2.3}, "Fe 3d": {"electrons_per_atom": 5.6, "centre_eV": -5.97, "lower_mark_eV": -7.5, "upper_mark_eV": -2.0}, "O 2p": {"electrons_per_atom": 5.1, "centre_eV": -3.24, "lower_mark_eV": -6.3, "upper_mark_eV": -0.9}}, "states_at_the_fermi_level_per_eV_per_atom": 0.095, "mean_states_per_eV_per_atom_in_ranges_from_the_fermi_level": {"−1.5 to 0 eV": 0.58, "−0.3 to 0 eV": 0.17, "0 to 0.3 eV": 0.12, "0 to 1.5 eV": 0.23}, "shares_at_the_fermi_level_percent": {"O 2p": 70, "Fe 3d": 21, "Cu 3d": 5, "the rest": 4}, "states_at_the_fermi_level_per_eV_per_atom_of_its_element": {"Ca 3d": 0.005, "Cu 3d": 0.035, "Fe 3d": 0.1, "O 2p": 0.11}}, "structure": {"cell": {"a": 7.346}, "sites": [["Ca", "2a", 0, 0, 0], ["Cu", "6b", 0, 0.5, 0.5], ["Fe", "8c", 0.25, 0.25, 0.25], ["O", "24g", 0, 0.1695, 0.3121]], "relaxed_in": "r²SCAN+U (U = 3 eV on Cu and 2.5 eV on Fe)", "starting_structure": "a calculated one from the Materials Project"}, "ground_state": {"method": "r²SCAN+U", "program": "our DFT code", "energy_above_hull_meV_per_atom": 50, "magnetic_order": "ferrimagnetic"}, "notes_on_the_results": {"notes": ["Within 1.5 eV of the Fermi level the density of states, per eV and atom and averaged over about 0.1 eV, is highest (1.20) at −1.05 eV. It stays above half of that from −2.18 to −0.83 eV, which reaches beyond those 1.5 eV. Unaveraged, it is under 0.002, as in a gap or a very light band, from about +1.33 to +1.63 eV.", "The remaining notes are on the crystal's structure and ground state.", "In its magnetic order, a distortion strains the crystal by up to 0.3% and shifts atoms by up to 0.02 Å, which is averaged out in the structure that is given.", "The electrons with a U may settle in several states, and this is the lowest that a search found in this cell.", "The crystal comes out as a metal with its U, which suits insulators: a U favours moments, and an order of charges or orbitals that would open a gap can be missed."]}, "run_times": {"this_property": ["Our DFT code, r²SCAN+U single point with density of states, 2 runs (20 atoms, 7×7×7 k-mesh, 13×13×13 k-mesh for the density of states, spin-polarised): 2.2 to 2.3 min each on 16 vCPUs (AMD EPYC).", "Of these, the runs added for the analysis of the shells (methods run: r²SCAN+U) used 36 vCPU-minutes.", "Of these, the runs added for the analysis of the Fermi level (methods run: r²SCAN+U) used 37 vCPU-minutes.", "A calculation may also rest on runs that weren't added for it."]}}